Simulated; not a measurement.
{"formula": "MgPdSb", "space_group": "F-43m", "property": "phonon-limited electrical resistivity", "method": {"name": "Harmonic phonons and their coupling to the electrons by linear response in PBEsol, with spin–orbit coupling, and then the Boltzmann equation, whose result our own script scales to the converged plasma energy", "program": "dft", "known_error": "In our tests on 16 heavy metals it gave 0.6 to 1.3 times the measured resistivities, and typically 0.85 times."}, "notes": ["The mesh of phonons stands for a supercell 13 Å wide. The electrons' smearing of 0.4 eV, with which the phonons were calculated, can hide a weak charge-density wave. For the sums over the Fermi surface, the phonons and their coupling were interpolated onto a much denser mesh.", "The wire is a square one along an edge of the cubic cell, whose walls scatter every electron diffusely. Wires in other directions may differ: in our two tests on cubic metals, they gave up to 7% more in NiAl, and about twice as much in ReO₃.", "In our tests on 19 superconductors, which were without spin–orbit coupling, λ in PBEsol missed the value inferred from experiment by a factor of 1.4 on average.", "It's in PBEsol since we don't run r²SCAN's linear response with spin–orbit coupling."], "caution": "Some of these results are doubtful; see the notes after them.", "values": {"resistivity_300K_microohm_cm": 11, "resistivity_rise_300K_percent_per_K": 0.35, "resistivity_77K_microohm_cm": 1.9, "resistivity_of_8nm_wire_along_best_of_three_axes_300K_microohm_cm": 23, "current_weighted_mean_free_path_300K_nm": 11, "drude_lifetime_300K_fs": 13, "electronic_thermal_conductivity_by_wiedemann_franz_300K_W_per_m_K": 68, "plasma_energy_eV": 6.0, "root_mean_square_fermi_speed_1e6_m_per_s": 0.82, "states_of_both_spins_at_fermi_level_per_eV_per_atom": 0.41, "electron_phonon_coupling_lambda": 0.34, "transport_electron_phonon_coupling": 0.33, "phonon_energy_below_which_half_of_the_transport_coupling_lies_meV": 14, "phonon_energy_below_which_half_of_the_resistivity_at_77K_lies_meV": 12}, "structure": {"cell": {"a": 6.295}, "sites": [["Mg", "4a", 0, 0, 0], ["Pd", "4c", 0.25, 0.25, 0.25], ["Sb", "4b", 0.5, 0.5, 0.5]], "relaxed_in": "r²SCAN", "starting_structure": "a calculated one from the Materials Project"}, "ground_state": {"method": "r²SCAN", "program": "dft", "energy_above_hull_meV_per_atom": 0, "magnetic_order": "none"}, "notes_on_the_results": {"notes": ["The values aren't for the structure given, but for the one to which it relaxes again in PBEsol without spin–orbit coupling, where its volume is 1.3% smaller.", "In μΩ cm, the resistivity is 1207 times the transport coupling, λ_tr, over the square of the plasma energy in eV, times 0.97 for how fully 300 K excites the phonons, and times 0.99 for the rest: the current favours the states that scatter least, and the bands change within kT of the Fermi level. The rise with temperature and the value at 77 K are by Ziman's formula, which at 77 K lay 10 to 80% above the full Boltzmann equation in our tests.", "The mean free path isn't scaled to the converged plasma energy, and its convergence with the mesh for the Fermi surface wasn't checked. With an eighth of the points on the mesh for the Fermi surface, the resistivity comes out within 1%, and the wire's differs by under 1%. The full mesh's density of states is within 3% of the converged one. The phonons' own mesh wasn't refined. The phonons were calculated directly at none of the wavevectors that would double the primitive cell, so an instability there could be missed."]}, "run_times": {"this_property": ["PBEsol single point (3 atoms, 5×5×5 k-mesh): 3 s on 4 vCPUs (Intel Xeon).", "PBEsol relaxation, 2 runs (3 atoms): 7 s (9×9×9 k-mesh, 5 steps) and 10 s (15×15×15 k-mesh, 4 steps) on 4 vCPUs (Intel Xeon).", "PBEsol+SOC DFPT electron–phonon coupling with its ground state, Boltzmann resistivity and Eliashberg equations (3 atoms, 9×9×9 k-mesh, 3×3×3 q-mesh, 22×22×22 fine k- and q-mesh): 11 min on 60 vCPUs (Intel Xeon).", "Together these used 11 vCPU-hours."]}}